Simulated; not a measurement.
{"formula": "Ni5Ge2", "space_group": "C2/c", "property": "relaxed structure and formation energy", "method": {"name": "r²SCAN", "program": "dft", "known_error": "On alloys and other crystals with few anions or none in our tests, it missed measured formation enthalpies by 0.05 eV per atom and volumes by 1.5% on average. Its competing phases and elements may have used any of our builds. Put on one zero, their energies agreed within 0.13 meV per atom in nine of ten, but about one magnetic run in fifty ended in another state."}, "notes": ["A learned potential took the relaxation's first steps, and DFT finished it. No distortion of lower symmetry was looked for, except any that an order of spins or orbitals brings, so the crystal may be unstable against one.", "The hull is built from a list of measured and predicted phases of these elements, in the same method. Most of those were relaxed by a learned potential and then loosely by DFT, which in a few left the potential's cell as it was.", "In our tests the cohesive energies of 22 transition metals missed by 0.4 eV per atom on average, and a compound carries its elements' errors in proportion.", "The states at the Fermi level are averaged over about 0.1 eV.", "A label such as Ni1 counts that element's sites, in the structure's order.", "The formation energy is relative to ferromagnetic fcc Ni and diamond Ge."], "values": {"formation_energy_eV_per_atom": -0.147, "energy_above_hull_meV_per_atom": 105, "cohesive_energy_eV_per_atom": 4.58, "band_gap_eV": 0.0, "states_at_fermi_level_per_eV_per_atom": 0.65, "unenhanced_sommerfeld_coefficient_mJ_per_K2_per_mol_of_atoms": 1.53, "density_g_per_cm3": 9.13, "volume_Å3_per_atom": 11.4, "magnetic_order": "none", "dimensions_of_bonding": 3, "is_polar": false, "nearest_neighbours_Å": {"Ni–Ge": 2.34}, "neighbours": {"Ni1": "6 Ge (2 at 2.47, 2 at 2.53 and 2 at 2.67 Å) and 6 Ni (2 at 2.50, 2 at 2.56 and 2 at 2.57 Å) [anticuboctahedron]", "Ni2": "4 Ge at 2.34 to 2.59 Å and 8 Ni at 2.48 to 2.83 Å", "Ni3": "3 Ge (1 at 2.34 and 2 at 2.46 Å) and 9 Ni at 2.46 to 2.72 Å [anticuboctahedron]", "Ge": "10 Ni at 2.34 to 2.67 Å"}, "shortest_distances_of_other_pairs_Å": {"Ge–Ge": 2.91}, "lowest_mixture_of_other_formulas": [{"formula": "Ni3Ge", "space_group": "Pm-3m", "share_of_atoms": 0.714, "formation_energy_eV_per_atom": -0.244, "structure_is_from": "the Materials Project"}, {"formula": "Ni5Ge3", "space_group": "C2/c", "share_of_atoms": 0.286, "formation_energy_eV_per_atom": -0.27, "structure_is_from": "the Materials Project"}], "energy_above_that_mixture_meV_per_atom": 105}, "structure": {"cell": {"a": 11.539, "b": 4.23, "c": 6.571, "beta": 95.5}, "sites": [["Ni", "4e", 0, 0.2181, 0.25], ["Ni", "8f", 0.1298, 0.1878, 0.955], ["Ni", "8f", 0.2131, 0.326, 0.3149], ["Ge", "8f", 0.0912, 0.3023, 0.6008]], "relaxed_in": "r²SCAN", "before_relaxation": {"source": "a calculated one from the Alexandria database", "space_group": "C2/c", "cell": {"a": 11.663, "b": 4.293, "c": 6.645, "beta": 95.53}, "sites": [["Ni", "4e", 0, 0.217, 0.25], ["Ni", "8f", 0.1306, 0.1856, 0.9553], ["Ni", "8f", 0.2132, 0.3274, 0.3147], ["Ge", "8f", 0.0908, 0.3038, 0.6007]]}}, "notes_on_the_results": {"notes": ["Another structure of this formula, one from the Materials Project in space group P6_3cm, lies 90 meV per atom below the crystal. That structure has a formation energy of −0.236 eV per atom and 11.5 Å³ per atom, and is listed with 42 atoms in its primitive cell. On its own mesh of k-points, that structure's gap is zero in r²SCAN. The Materials Project or the COD lists a sample in that space group.", "No lower state came from starting with parallel or opposed spins."]}, "run_times": {"relaxation_and_ground_state": ["The learned potential PET-OMat, first guess at the structure, which DFT may not use (14 atoms): 6 s on 4 vCPUs (AMD EPYC).", "r²SCAN single point, 3 runs (14 atoms): from 21 s (216 k-points, light settings) to 31 s (60 k-points, spin-polarised) on 4 vCPUs (Intel Xeon), summing to 76 s.", "r²SCAN single point, 9 runs: from 8 s (14 atoms, 216 k-points, spin-polarised, light settings) to 2.0 min (28 atoms, 120 k-points, spin-polarised, light settings) on 16 vCPUs, summing to 5.6 min.", "r²SCAN relaxation (14 atoms, 240 k-points, 6 steps): 12 s on 16 vCPUs (Intel Xeon).", "r²SCAN single point with band energies (14 atoms, 288 k-points, bands at 424 k-points): 16 s on 16 vCPUs (AMD EPYC).", "Together these used 1.7 vCPU-hours."]}}